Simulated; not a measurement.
{"formula": "Hf2Zr2C3", "space_group": "C2/m", "property": "Bader charges", "method": {"name": "r²SCAN, with Bader's analysis of the density", "program": "our DFT code", "known_error": "In our tests on over 100 crystals, our DFT code's and VASP's mean charges of an element differed by 0.01 e in the median, and by about 0.3 e at most, in perchlorates, where our DFT code's match a calculation with all the electrons."}, "notes": ["A Bader charge is not an oxidation state: in a salt it's usually smaller, and in an alloy it also counts how the atoms share the space.", "Our own script averages the atoms' charges, and gives any maximum of the density on a bond between two like atoms of a non-metal or metalloid to those atoms.", "Electrons between the atoms, as in an electride, count as an atom's unless the density has a maximum there.", "The values leave out spin–orbit coupling."], "values": {"mean_charges_e": {"Hf": 1.49, "Zr": 1.79, "C": -2.19}, "mean_basin_volumes_Å3": {"Hf": 16.0, "Zr": 13.2, "C": 14.7}}, "structure": {"cell": {"a": 10.983, "b": 3.335, "c": 5.704, "beta": 100.93}, "sites": [["Hf", "4i", 0.1347, 0, 0.3637], ["Zr", "4i", 0.3759, 0, 0.118], ["C", "2a", 0, 0, 0], ["C", "4i", 0.2521, 0, 0.7438]], "relaxed_in": "r²SCAN", "starting_structure": "a calculated one from the Alexandria database"}, "ground_state": {"method": "r²SCAN", "program": "our DFT code", "energy_above_hull_meV_per_atom": 18, "magnetic_order": "none"}, "run_times": {"this_property": ["Our DFT code, r²SCAN single point with Bader charges (7 atoms, 972 k-points): 11 s on 16 vCPUs (AMD EPYC)."]}}